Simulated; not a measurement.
{"formula": "Ca2SiO4", "space_group": "P2_1/c", "property": "band gap", "method": {"name": "HSE06, without phonons or spin–orbit coupling, but for the values that name the coupling", "program": "dft"}, "notes": ["Coordinates of k are in the reciprocal axes of the conventional cell.", "The remaining notes are on the crystal's structure and ground state.", "A real form can lie above another if it is made at high pressure or temperature. DFT can also misrank two forms, as r²SCAN puts rutile above anatase, and hcp Co above bcc."], "structure": {"cell": {"a": 8.336, "b": 9.636, "c": 9.965, "beta": 97.06}, "sites": [["Ca", "4e", 0.1234, 0.0491, 0.2904], ["Ca", "4e", 0.1716, 0.0788, 0.9284], ["Ca", "4e", 0.3206, 0.0745, 0.5965], ["Ca", "4e", 0.3996, 0.7171, 0.5624], ["Si", "4e", 0.0199, 0.7042, 0.9299], ["Si", "4e", 0.4519, 0.0691, 0.1934], ["O", "4e", 0.0659, 0.1217, 0.7042], ["O", "4e", 0.0393, 0.6304, 0.4019], ["O", "4e", 0.1136, 0.1926, 0.4627], ["O", "4e", 0.1912, 0.6275, -0.0174], ["O", "4e", 0.2868, -0.0139, 0.1337], ["O", "4e", 0.4006, 0.0355, 0.8308], ["O", "4e", 0.4508, 0.0905, 0.3572], ["O", "4e", 0.4611, 0.217, 0.1172]], "relaxed_in": "r²SCAN", "starting_structure": "a measured one from the Crystallography Open Database"}, "values": {"band_gap_eV": 6.13, "gap_type": "direct", "valence_top_at": "Γ", "conduction_bottom_at": "Γ", "least_direct_gap_eV": 6.13, "band_gap_with_spin_orbit_eV": 6.13}, "ground_state": {"method": "r²SCAN", "program": "dft", "energy_above_hull_meV_per_atom": 16, "band_gap_eV": 5.05, "magnetic_order": "none"}, "notes_on_the_results": {"notes": ["The valence bands are as high at a point near k = (0, 0.39, 0), to within 0.01 eV.", "Spin–orbit coupling doesn't change the gap in r²SCAN on this structure, and so is taken not to change HSE06's.", "The remaining notes are on the crystal's structure and ground state.", "The crystal lies 16 meV per atom above another structure of this formula, a measured one (COD 9014595) in space group Pnma."], "on_the_method": {"known_error": "In our tests on 19 crystals other than halides to which it gave over 6 eV, HSE06 missed the measured gap, mostly an edge of absorption, by 0.65 eV on average, and was usually too narrow."}}, "run_times": {"this_property": ["HSE06 single point with band energies (56 atoms, 8 k-points, bands at 1 k-point): 32 s on 32 vCPUs (AMD EPYC).", "r²SCAN+SOC single point with band energies (56 atoms, 12 k-points, with a search for the band edges over many further k-points): 86 s on 16 vCPUs (AMD EPYC).", "Together these used 40 vCPU-minutes.", "Of these, the runs added for a study of the band edges with spin–orbit coupling (methods run: r²SCAN+SOC) used 23 vCPU-minutes.", "A calculation may also rest on runs that weren't added for it."]}}